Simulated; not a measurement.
{"formula": "Rb2AsO3F", "space_group": "Pnma", "property": "refractive index and optical absorption", "method": {"name": "r²SCAN by independent particles, moved to HSE06's gap, without excitons, local fields, phonons or spin–orbit coupling", "program": "dft", "known_error": "In our tests on 54 crystals with direct gaps over 1.2 eV, it missed the refractive index measured below the gap by 3% on average, while Abbe numbers were about a quarter too high, and absorption near the edge was often only half the measured."}, "notes": ["The remaining notes are on the crystal's structure and ground state.", "The gap in r²SCAN is typically 20 to 30% too narrow, by our tests."], "structure": {"cell": {"a": 8.129, "b": 6.338, "c": 10.723}, "sites": [["Rb", "4c", 0.0137, 0.25, 0.2177], ["Rb", "4c", 0.1784, 0.25, 0.5709], ["As", "4c", 0.2387, 0.25, 0.9096], ["O", "4c", 0.3259, 0.25, 0.0497], ["O", "8d", 0.2404, 0.5287, 0.3292], ["F", "4c", 0.0215, 0.25, 0.9457]], "relaxed_in": "r²SCAN", "starting_structure": "a guess, made by putting other elements into another crystal's structure, and relaxing or resizing it with learned potentials"}, "values": {"refractive_index_at_long_wavelengths": 1.55, "electronic_permittivity": 2.41, "refractive_index_at_589_nm": 1.57, "refractive_index_at_589_nm_by_polarisation": {"along a": 1.53, "along b": 1.58, "along c": 1.58}, "birefringence_at_long_wavelengths": 0.048, "birefringence_at_589_nm": 0.051, "abbe_number": 58, "onset_of_direct_absorption_at_1_per_μm_eV": 6.11, "onset_above_band_gap_eV": 0.55, "onset_of_direct_absorption_at_10_per_μm_eV": 7.04, "direct_absorption_at_589_nm_per_μm": 0, "efficiency_of_an_ideal_solar_cell_0.5_μm_thick_by_direct_absorption_percent": 0.0}, "ground_state": {"method": "r²SCAN", "program": "dft", "energy_above_hull_meV_per_atom": 0, "magnetic_order": "none"}, "notes_on_the_results": {"notes": ["Every transition is moved up by 1.14 eV, which makes the least direct gap 5.55 eV, as in HSE06. That is also its band gap.", "The transition across r²SCAN's least direct gap, at Γ, is forbidden or nearly so: its Kane energy 2|p|²/m is under 0.01 eV. The first transition at that point whose mean Kane energy is 1 eV or more lies 0.51 eV higher.", "Direct absorption that is under 1 per μm, but can still matter in a thick piece, begins at the least direct gap of 5.55 eV.", "Some polarisation reaches 1 per μm at 6.06 eV, and at 6.54 eV all of them do, a spread of 0.48 eV. By axis, it is first reached at 6.54 eV along a, 6.10 eV along b and 6.06 eV along c.", "Up to 13 eV, the mean ε₂, smoothed by 0.1 eV, has peaks of 1.7 at 8.1 eV, 2.5 at 8.8 eV and 3.3 at 10.1 eV.", "The onsets share the error of HSE06's gap. In our tests on crystals other than halides to which it gave 4 to 6 eV, HSE06 missed 14 measured band gaps by 0.4 eV on average, nearly always too narrow, and 28 edges of absorption by as much, either way."]}, "run_times": {"this_property": ["HSE06 single point with band energies (28 atoms, 12 k-points, bands at 6 k-points): 39 s on 16 vCPUs (Intel Xeon).", "r²SCAN single point with independent-particle optics (28 atoms, 36 k-points, 18-point k-mesh for the optics, 223 bands, k·p interpolation between the k-points): 2.5 min on 4 vCPUs (Intel Xeon).", "r²SCAN single point with independent-particle optics (28 atoms, 36 k-points, 1 k-point for the optics, 57 empty bands): 63 s on 4 vCPUs (Intel Xeon).", "Together these used 25 vCPU-minutes."]}}